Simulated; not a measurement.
{"formula": "Mg14TiVO16", "space_group": "P4/mmm", "property": "refractive index and optical absorption", "method": {"name": "r²SCAN+U by independent particles, moved to HSE06's gap, without excitons, local fields, phonons or spin–orbit coupling", "program": "dft", "known_error": "We have no test on magnets, and in our tests on 54 other crystals with direct gaps over 1.2 eV, it missed the refractive index measured below the gap by 3% on average."}, "notes": ["In a magnet one shift for all transitions is crude, and those within an ion's own shell, which colour many such crystals, are missing. Its magnetic order, with its orbitals, has less symmetry than the given structure, and so adds to any difference between polarisations. Domains, or warmth, would average that part out.", "HSE06 can hold up moments and open a false gap in a compound that is really a metal, as many with one d electron or a mixed valence are.", "The onsets share the error of HSE06's gap. In our tests on seven magnetic oxides of Ti or V, HSE06's gap was 0.9 to 2.2 eV wider than the measured one.", "The remaining notes are on the crystal's structure and ground state.", "In our tests on oxides, the gap in r²SCAN with a U missed measured ones by 0.5 eV on average, and was about as often too wide as too narrow.", "r²SCAN+U can choose the wrong magnetic order, or give one to a crystal that really has none."], "caution": "Some of these results are doubtful; see the notes after them.", "values": {"refractive_index_at_long_wavelengths": 1.78, "electronic_permittivity": 3.18, "refractive_index_at_589_nm": 1.81, "refractive_index_at_589_nm_by_polarisation": {"across c": 1.8, "along c": 1.83}, "birefringence_at_long_wavelengths": 0.026, "birefringence_at_589_nm": 0.036, "abbe_number": null, "onset_of_direct_absorption_at_1_per_μm_eV": 3.4, "onset_above_band_gap_eV": 1.61, "onset_of_direct_absorption_at_10_per_μm_eV": 4.81, "direct_absorption_at_589_nm_per_μm": 0.0077, "efficiency_of_an_ideal_solar_cell_0.5_μm_thick_by_direct_absorption_percent": 1.2}, "structure": {"cell": {"a": 8.469, "c": 4.233}, "sites": [["Mg", "2e", 0, 0.5, 0.5], ["Mg", "4k", 0.2506, 0.2506, 0.5], ["Mg", "4l", 0.253, 0, 0], ["Mg", "4n", 0.2494, 0.5, 0], ["Ti", "1b", 0, 0, 0.5], ["V", "1d", 0.5, 0.5, 0.5], ["O", "1a", 0, 0, 0], ["O", "1c", 0.5, 0.5, 0], ["O", "2f", 0, 0.5, 0], ["O", "4j", 0.25, 0.25, 0], ["O", "4m", 0.2575, 0, 0.5], ["O", "4o", 0.2463, 0.5, 0.5]], "relaxed_in": "r²SCAN+U (U = 1.4 eV on Ti and 1 eV on V)", "starting_structure": "a calculated one from the Materials Project"}, "ground_state": {"method": "r²SCAN+U", "program": "dft", "energy_above_hull_meV_per_atom": 49, "magnetic_order": "antiferromagnetic"}, "notes_on_the_results": {"notes": ["Every transition is moved up by 0.35 eV, which makes the least direct gap 1.87 eV, as in HSE06. The band gap in HSE06 is 1.79 eV, and without phonons nothing is absorbed between the two. The calculated cell, of 64 atoms, is nearly 32 copies of a smaller one, whose bands it folds together, so the least direct gap here may be an indirect gap of that smaller cell.", "The transition across r²SCAN+U's least direct gap is forbidden or nearly so: its Kane energy 2|p|²/m is under 0.01 eV. No transition at that point up to 3.0 eV higher has a mean Kane energy of 1 eV.", "Direct absorption that is under 1 per μm, but can still matter in a thick piece, begins at the least direct gap of 1.87 eV.", "Some polarisation reaches 1 per μm at 3.37 eV, and each has done so by 3.85 eV. But they don't all reach it at once until 4.84 eV. By axis, it is first reached at 3.84 eV across c and 3.37 eV along c.", "Up to 9 eV, the mean ε₂, smoothed by 0.1 eV, has peaks of 0.44 at 4.3 eV and 0.57 at 4.9 eV.", "Light of 589 nm lies above the direct gap, so the index there is the real part of a complex one, which we haven't tested and which can change fast with the wavelength. The mean index rises by 0.0157 from 656 to 486 nm, for an Abbe number of 51.6, which doesn't count, since the crystal absorbs at or near those wavelengths.", "Sunlight (AM1.5G) offers 19.8 mA/cm² above the band gap of 1.79 eV, of which a film 500 nm thick on a mirror, with no reflection at its front, absorbs 0.9 by direct transitions. With only the radiative loss of a perfect absorber with that gap, a film's efficiency would be 1.2%.", "The order of its spins splits polarisations that the given structure makes alike, so the spread of the onsets is unsure, and the birefringence may owe something to that order.", "The remaining notes are on the crystal's structure and ground state.", "The lowest calculated mixture of competing phases rests on the fitted energy of V, with which that metal's compounds are usually off by 0.1 eV for each of its atoms, and seldom by over 0.3. Alloys and other metal-rich compounds of V are left out in r²SCAN+U, and one of them might lower the mixture."]}, "run_times": {"this_property": ["HSE06 single point with band energies, 2 runs (64 atoms, 12 k-points, bands at 4 k-points, spin-polarised): 2.6 to 2.9 min each on 32 vCPUs (Intel Xeon).", "PBEsol+U single point, 2 runs (64 atoms, 4 k-points, spin-polarised): 23 to 33 s each on 4 vCPUs (Intel Xeon).", "PBEsol+U search for the lowest filling of the orbitals (64 atoms, 4 k-points, spin-polarised, light settings): 3.5 min on 16 vCPUs (Intel Xeon).", "r²SCAN+U single point with independent-particle optics (64 atoms, 96 k-points, 24-point k-mesh for the optics, 431 bands, k·p interpolation between the k-points, spin-polarised): 2.1 min on 16 vCPUs (AMD EPYC).", "r²SCAN+U single point with independent-particle optics (64 atoms, 96 k-points, 1 k-point for the optics, 102 empty bands, spin-polarised): 81 s on 16 vCPUs (AMD EPYC).", "Together these used 4.9 vCPU-hours."]}}